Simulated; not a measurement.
{"formula": "Na2BeF4", "space_group": "Pnma", "property": "phonon spectrum", "method": {"name": "harmonic phonons by finite displacements in r²SCAN", "program": "The DFT code for the forces and phonopy 4.13 for the interpolation, with our own scripts for the force constants and sums", "known_error": "In our tests of r²SCAN on insulators without moments, the highest optical frequency at Γ, without any longitudinal shift, was typically 1.3% from the measured one (91 crystals) and the entropy at 298 K 1.2% (62), with nine in ten within about 6 and 4%, but one soft polar mode was 30% too low."}, "notes": ["The force constants are from frozen waves at 8 distinct wavevectors, on a superlattice that is at least 9 Å across.", "The LO–TO splitting is from Born charges and ε∞ found by perturbation theory with r²SCAN.", "The optical frequencies at Γ are without the shift of the longitudinal modes.", "On a superlattice under 10 Å across the displacements may be off by 5% or more, since it has few of the long waves on which they rest.", "The sums over the modes are given whether or not the crystal survives to each temperature, and leave out anharmonicity and thermal expansion.", "An instability between the calculated wavevectors could be missed, as could a weak one to a uniform strain.", "The Debye temperature is that of a Debye spectrum with the same mean frequency, and can lie far from the usual one, which rests on the sound waves.", "The dispersion's lines are in the reciprocal axes of the conventional cell, and run from Γ up to the wave that doubles the primitive cell. A point with * is interpolated, which is least sure for the lowest branches, and can make a real mode imaginary. At ζ = 0 the longitudinal modes have their shift for that direction. On a superlattice under 10 Å across, a low mode with * can be off by half or more, as one was in our test of HfVGe.", "Wavevectors q are in the reciprocal axes of the conventional cell.", "The remaining notes are on the crystal's structure and ground state.", "The gap of a halide in r²SCAN is typically 25 to 35% too narrow, by our tests."], "values": {"has_imaginary_modes": false, "highest_frequency_cm-1": 940, "optical_frequencies_at_gamma_cm-1": [61, 87, 87, 96, 108, 110, 111, 129, 131, 137, 140, 143, 148, 150, 156, 171, 171, 174, 176, 178, 178, 180, 180, 184, 188, 189, 201, 205, 216, 217, 221, 221, 225, 230, 231, 234, 236, 241, 250, 251, 255, 267, 268, 268, 277, 285, 285, 285, 301, 311, 314, 331, 334, 374, 374, 374, 385, 388, 396, 398, 398, 417, 420, 424, 430, 549, 549, 551, 556, 772, 772, 773, 785, 793, 802, 828, 843, 849, 850, 861, 861], "highest_longitudinal_frequency_at_gamma_cm-1": 940, "frequencies_at_zone_boundary_cm-1": {"q = (1/2, 0, 0)": [42, 42, 50, 50, 69, 69, 94, 94, 116, 116, 128, 128, 141, 141, 149, 149, 164, 164, 165, 165, 166, 166, 176, 176, 182, 182, 190, 190, 206, 206, 211, 211, 214, 214, 220, 220, 233, 233, 234, 234, 242, 242, 267, 267, 273, 273, 273, 273, 285, 285, 308, 308, 313, 313, 333, 333, 374, 374, 379, 379, 395, 395, 397, 397, 418, 418, 427, 427, 549, 549, 553, 553, 779, 779, 779, 779, 818, 818, 845, 845, 853, 853, 864, 864], "q = (0, 0, 1/2)": [63, 63, 80, 80, 85, 85, 96, 96, 112, 112, 117, 117, 120, 120, 142, 142, 153, 153, 164, 164, 173, 173, 181, 181, 191, 191, 192, 192, 201, 201, 203, 203, 217, 217, 221, 221, 225, 225, 226, 226, 236, 236, 258, 258, 261, 261, 285, 285, 307, 307, 316, 316, 317, 317, 335, 335, 371, 371, 375, 375, 390, 390, 395, 395, 399, 399, 422, 422, 553, 553, 558, 558, 772, 772, 785, 785, 794, 794, 804, 804, 884, 884, 928, 928], "q = (1/2, 0, 1/2)": [63, 63, 68, 68, 85, 85, 108, 108, 111, 111, 112, 112, 120, 120, 154, 154, 155, 155, 157, 157, 174, 174, 174, 174, 185, 185, 188, 188, 207, 207, 215, 215, 219, 219, 221, 221, 223, 223, 225, 225, 237, 237, 245, 245, 261, 261, 291, 291, 307, 307, 316, 316, 317, 317, 334, 334, 371, 371, 375, 375, 389, 389, 394, 394, 400, 400, 422, 422, 553, 553, 557, 557, 780, 780, 785, 785, 786, 786, 804, 804, 884, 884, 929, 929], "q = (1/2, 1/2, 0)": [71, 71, 71, 71, 95, 95, 95, 95, 118, 118, 118, 118, 145, 145, 145, 145, 163, 163, 163, 163, 180, 180, 180, 180, 190, 190, 190, 190, 205, 205, 205, 205, 214, 214, 214, 214, 224, 224, 224, 224, 250, 250, 250, 250, 278, 278, 278, 278, 292, 292, 292, 292, 320, 320, 320, 320, 382, 382, 382, 382, 396, 396, 396, 396, 423, 423, 423, 423, 552, 552, 552, 552, 766, 766, 766, 766, 845, 845, 845, 845, 857, 857, 857, 857], "q = (0, 1/2, 0)": [71, 71, 80, 80, 88, 88, 102, 102, 104, 104, 117, 117, 143, 143, 158, 158, 162, 162, 163, 163, 178, 178, 178, 178, 186, 186, 194, 194, 199, 199, 209, 209, 214, 214, 216, 216, 225, 225, 227, 227, 245, 245, 250, 250, 273, 273, 281, 281, 291, 291, 294, 294, 317, 317, 322, 322, 379, 379, 387, 387, 394, 394, 399, 399, 422, 422, 423, 423, 550, 550, 553, 553, 763, 763, 769, 769, 843, 843, 846, 846, 856, 856, 859, 859], "q = (1/2, 1/2, 1/2)": [78, 78, 78, 78, 109, 109, 109, 109, 122, 122, 122, 122, 137, 137, 137, 137, 150, 150, 150, 150, 174, 174, 174, 174, 194, 194, 194, 194, 206, 206, 206, 206, 215, 215, 215, 215, 229, 229, 229, 229, 241, 241, 241, 241, 268, 268, 268, 268, 308, 308, 308, 308, 333, 333, 333, 333, 376, 376, 376, 376, 386, 386, 386, 386, 408, 408, 408, 408, 555, 555, 555, 555, 775, 775, 775, 775, 810, 810, 810, 810, 901, 901, 901, 901], "q = (0, 1/2, 1/2)": [79, 79, 89, 89, 107, 107, 110, 110, 118, 118, 120, 120, 131, 131, 137, 137, 149, 149, 156, 156, 158, 158, 190, 190, 192, 192, 196, 196, 203, 203, 210, 210, 217, 217, 217, 217, 222, 222, 226, 226, 227, 227, 256, 256, 266, 266, 273, 273, 306, 306, 308, 308, 329, 329, 336, 336, 372, 372, 380, 380, 387, 387, 388, 388, 408, 408, 408, 408, 555, 555, 556, 556, 763, 763, 786, 786, 810, 810, 812, 812, 900, 900, 902, 902]}, "dispersion_cm-1": {"(ζ, 0, 0)": {"ζ = 0": [0, 0, 0, 61, 87, 88, 96, 108, 110, 111, 129, 131, 137, 140, 143, 148, 150, 156, 171, 174, 176, 178, 178, 180, 180, 182, 183, 188, 189, 201, 211, 216, 217, 221, 221, 225, 230, 231, 234, 236, 242, 250, 251, 267, 268, 268, 277, 279, 285, 285, 301, 311, 314, 317, 331, 334, 374, 374, 374, 385, 391, 396, 398, 398, 417, 420, 424, 430, 549, 549, 551, 556, 772, 773, 785, 793, 802, 828, 843, 849, 850, 854, 861, 867], "ζ = 1/4*": [22, 25, 35, 57, 74, 85, 96, 104, 105, 124, 128, 129, 130, 146, 148, 150, 153, 158, 167, 170, 171, 174, 176, 179, 181, 183, 187, 190, 195, 204, 212, 214, 216, 219, 221, 222, 231, 232, 234, 236, 242, 243, 264, 267, 267, 270, 276, 278, 285, 285, 303, 312, 314, 314, 332, 334, 374, 374, 375, 383, 393, 397, 397, 398, 417, 419, 425, 429, 549, 549, 552, 555, 774, 775, 784, 786, 809, 825, 843, 847, 852, 854, 862, 866], "ζ = 1/2": [42, 42, 50, 50, 69, 69, 94, 94, 116, 116, 128, 128, 141, 141, 149, 149, 164, 164, 165, 165, 166, 166, 176, 176, 182, 182, 190, 190, 206, 206, 211, 211, 214, 214, 220, 220, 233, 233, 234, 234, 242, 242, 267, 267, 273, 273, 273, 273, 285, 285, 308, 308, 313, 313, 333, 333, 374, 374, 379, 379, 395, 395, 397, 397, 418, 418, 427, 427, 549, 549, 553, 553, 779, 779, 779, 779, 818, 818, 845, 845, 853, 853, 864, 864]}, "(0, ζ, 0)": {"ζ = 0": [0, 0, 0, 61, 87, 87, 96, 108, 110, 111, 129, 131, 137, 142, 143, 148, 150, 156, 171, 171, 174, 176, 178, 180, 180, 183, 187, 188, 189, 205, 205, 216, 217, 221, 221, 225, 230, 231, 236, 236, 241, 250, 251, 255, 268, 268, 277, 285, 285, 285, 301, 303, 311, 324, 331, 334, 374, 374, 385, 385, 388, 396, 398, 398, 417, 420, 424, 430, 549, 549, 551, 556, 773, 773, 785, 793, 802, 828, 843, 849, 850, 861, 861, 868], "ζ = 1/4*": [36, 44, 65, 75, 82, 87, 91, 99, 111, 125, 127, 130, 138, 142, 144, 153, 156, 159, 160, 166, 167, 170, 179, 179, 184, 188, 189, 197, 199, 204, 210, 213, 214, 214, 219, 222, 223, 231, 231, 236, 239, 249, 251, 252, 271, 274, 276, 285, 287, 287, 297, 299, 312, 321, 327, 330, 375, 376, 385, 388, 389, 396, 398, 400, 418, 421, 423, 428, 550, 550, 551, 555, 765, 770, 772, 780, 830, 834, 843, 849, 850, 859, 861, 865], "ζ = 1/2": [71, 71, 80, 80, 88, 88, 102, 102, 104, 104, 117, 117, 143, 143, 158, 158, 162, 162, 163, 163, 178, 178, 178, 178, 186, 186, 194, 194, 199, 199, 209, 209, 214, 214, 216, 216, 225, 225, 227, 227, 245, 245, 250, 250, 273, 273, 281, 281, 291, 291, 294, 294, 317, 317, 322, 322, 379, 379, 387, 387, 394, 394, 399, 399, 422, 422, 423, 423, 550, 550, 553, 553, 763, 763, 769, 769, 843, 843, 846, 846, 856, 856, 859, 859]}, "(0, 0, ζ)": {"ζ = 0": [0, 0, 0, 61, 87, 87, 96, 108, 111, 111, 129, 131, 137, 140, 143, 148, 150, 156, 171, 171, 174, 176, 178, 178, 180, 183, 184, 188, 189, 201, 205, 216, 217, 221, 221, 225, 230, 234, 236, 241, 242, 251, 255, 267, 268, 268, 277, 285, 285, 285, 290, 302, 311, 314, 334, 355, 374, 374, 374, 385, 388, 396, 398, 398, 420, 421, 424, 430, 549, 549, 551, 556, 772, 773, 773, 785, 793, 802, 828, 843, 850, 859, 861, 940], "ζ = 1/4*": [55, 58, 59, 76, 87, 89, 97, 101, 107, 112, 116, 121, 122, 142, 145, 146, 154, 155, 156, 156, 163, 170, 171, 185, 186, 190, 196, 201, 202, 205, 209, 212, 214, 214, 217, 219, 226, 231, 234, 235, 240, 241, 256, 258, 260, 269, 277, 294, 295, 296, 307, 311, 314, 315, 335, 342, 372, 373, 374, 382, 387, 395, 395, 397, 408, 409, 420, 427, 551, 552, 553, 558, 772, 773, 775, 782, 795, 796, 819, 824, 866, 873, 894, 939], "ζ = 1/2": [63, 63, 80, 80, 85, 85, 96, 96, 112, 112, 117, 117, 120, 120, 142, 142, 153, 153, 164, 164, 173, 173, 181, 181, 191, 191, 192, 192, 201, 201, 203, 203, 217, 217, 221, 221, 225, 225, 226, 226, 236, 236, 258, 258, 261, 261, 285, 285, 307, 307, 316, 316, 317, 317, 335, 335, 371, 371, 375, 375, 390, 390, 395, 395, 399, 399, 422, 422, 553, 553, 558, 558, 772, 772, 785, 785, 794, 794, 804, 804, 884, 884, 928, 928]}}, "density_of_states": {"bin_width_cm-1": 50, "percent_of_modes": [1, 8, 11, 14, 17, 9, 8, 10, 5, 0, 0, 4, 0, 0, 0, 5, 4, 4, 1]}, "mean_frequency_cm-1": 331, "mean_frequency_by_element_cm-1": {"Na": 205, "Be": 720, "F": 297}, "debye_temperature_of_the_mean_frequency_K": 636, "widest_gap_cm-1": 203, "branch_groups": [{"branches": 56, "range_cm-1": [0, 355], "kinetic_energy_percent": {"F": 55, "Na": 42}}, {"branches": 12, "range_cm-1": [371, 430], "kinetic_energy_percent": {"F": 92}}, {"branches": 4, "range_cm-1": [549, 558], "kinetic_energy_percent": {"F": 99}}, {"branches": 12, "range_cm-1": [761, 940], "kinetic_energy_percent": {"Be": 83, "F": 17}}], "zero_point_energy_meV_per_atom": 61.6, "vibrational_free_energy_meV_per_atom": {"50 K": 61, "100 K": 60, "200 K": 49, "298 K": 30, "600 K": -65, "1000 K": -247}, "vibrational_entropy_J_per_K_mol_atoms": {"50 K": 1.4, "100 K": 5.7, "200 K": 14.8, "298 K": 22.1, "600 K": 37.3, "1000 K": 49.5}, "isochoric_heat_capacity_J_per_K_mol_atoms": {"50 K": 3.4, "100 K": 9.6, "200 K": 16.5, "298 K": 19.7, "600 K": 23.2, "1000 K": 24.3}, "isochoric_specific_heat_at_298_K_J_per_g_K": 1.05, "mean_on_site_force_constant_N_per_m": {"Na": 66, "Be": 306, "F": 133}, "rms_displacement_along_one_axis_at_298_K_Å": {"Na": 0.124, "Be": 0.104, "F": 0.12}, "rms_displacement_along_one_axis_at_0_K_Å": {"Na": 0.066, "Be": 0.063, "F": 0.066}, "rms_displacement_by_axis_at_298_K_Å": {"Na": {"a": 0.131, "b": 0.118, "c": 0.121}, "Be": {"a": 0.111, "b": 0.107, "c": 0.094}, "F": {"a": 0.126, "b": 0.12, "c": 0.113}}}, "structure": {"cell": {"a": 10.848, "b": 6.509, "c": 4.863}, "sites": [["Na", "4a", 0, 0, 0], ["Na", "4c", 0.2213, 0.25, 0.4874], ["Be", "4c", 0.4041, 0.25, 0.9258], ["F", "4c", 0.038, 0.25, 0.696], ["F", "4c", 0.4063, 0.25, 0.2426], ["F", "8d", 0.1611, 0.5576, 0.3024]], "relaxed_in": "r²SCAN", "starting_structure": "a calculated one from the Materials Project"}, "ground_state": {"method": "r²SCAN", "program": "dft", "energy_above_hull_meV_per_atom": 0, "magnetic_order": "none"}, "notes_on_the_results": {"notes": ["The zone's boundary is listed only where a wave doubles the cell. The softest mode there has 57% of its kinetic energy on F and 36% on Na, and moves the atoms mostly along b."]}, "run_times": {"this_property": ["r²SCAN single point (28 atoms, 32 k-points): 14 s on 4 vCPUs (AMD EPYC).", "r²SCAN single point, 114 runs: from 5 s (28 atoms, 32 k-points) to 21 s (56 atoms, 16 k-points) on 16 vCPUs (AMD EPYC), summing to 26 min.", "r²SCAN DFPT permittivity and Born charges with their ground state (28 atoms, 36 k-points, further k-points of its own for the field's response): 12 s on 16 vCPUs (AMD EPYC).", "phonopy, phonon spectrum and thermal properties from given force constants (28 atoms): 7 s on 4 vCPUs (AMD EPYC).", "phonopy, phonon density of states from given force constants (28 atoms): 3 s on 4 vCPUs (AMD EPYC).", "phonopy, phonon dispersion from given force constants (28 atoms): 2 s on 4 vCPUs (AMD EPYC).", "Together these used 6.9 vCPU-hours."]}}